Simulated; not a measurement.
{"film": "amorphous In–Zn oxide (In:Zn = 1:3)", "defect": "an oxygen vacancy", "method": "Plane-wave PAW DFT in VASP 6.6.1, with the potentials In_d, Ga_d_GW, Zn, O and H, at 450 eV, in a periodic amorphous cell of about 72 metal atoms, made self-consistent at the one k-point (¼, ¼, ¼). Each run begins with a rough one in PBEsol, which in a charged cell gives a BRMIX warning, as it starts from neutral atoms. Every run is a single point at a structure that r²SCAN relaxed in our DFT code, in a cell that a learned potential had quenched. A defect's structure is a minimum from a search about one site. It needn't be the lowest there, nor its charge the stable one. The cell has one defect for about 100 O, and a uniform background cancels any charge. Its O are matched to the perfect film's by the least movement, which also names any vacant site, and a distance from the defect is from the nearest of that site and its H. r²SCAN and LAK are meta-GGAs, and HSE06 is a screened hybrid. A quadrupole coupling, as NMR sees it, is C_Q = eQV_zz/h, where V_zz is the largest principal value in size of the electric field gradient at the nucleus, with the atoms at rest and no spin. η is that tensor's asymmetry, from 0 to 1, and near 1 the sign of C_Q means little. Q is 2.85783 for ²H, −25.58 for ¹⁷O, 772 for ¹¹⁵In, 107 for ⁷¹Ga and 122 for ⁶⁷Zn, in mb (Pyykkö, Mol. Phys. 116, 1328, 2018), the last good to 8%. The cores are frozen, so their polarisation is left out. The atoms described are any H, any hydroxyl's O, the nearest metal to any H on metal and, where electrons are trapped, the nearby metal or pair of metals whose spheres gain most s electrons in r²SCAN. Beside an H, those must also match the metals that hold the electrons in our DFT code. If that leaves no O or no metal, the most changed one is added, which is that within 4 Å whose 1s level the defect moves most, up or down. In, Ga and Zn count as bonded to O within 2.65, 2.35 and 2.5 Å, and to H within 2.45, 2.2 and 2.25, and H to O within 1.3.", "film's_making": "The film is modelled by 7 cubic, periodic and stoichiometric cells of 153 atoms, with no surface and no hydrogen of their own. A learned potential cooled each from a melt, at 30 K/ps from 1,900 to 700 K, at no pressure. Most compositions were cooled more slowly, but those like this one then tend to crystallise. 3 more of this film's cells were dropped for beginning to crystallise. r²SCAN relaxed the cells to zero pressure, though a cube keeps a shear stress of about 1 GPa, and aged them: it put a vacancy (neutral, and +2) or a proton at each O, or a hydride beside each metal atom, relaxed, undid that and relaxed again, and kept any form that was over 0.04 eV lower with no O–O or metal–metal bond. A wider search can still find lower ones. A sputtered or ALD film isn't made so, and its structure may differ.", "known_errors": "Against PySCF's r²SCAN with all electrons in 11 small molecules, the gradients at In, Ga and Zn were on average 10 to 12% too small with the usual potentials, and 2 to 4% with semicore ones, which free the next s and p shells. With either they were about 4% too small at O, and 3% too large at H. In four cells of amorphous InGaZnO₄, semicore potentials raised In's by 10%, Ga's by 9% and Zn's by 4%. No value here is corrected for that. In five defects' cells with the usual potentials, a cutoff of 600 eV or four k-points moved an element's in r²SCAN by under 1% on average. No larger cell was tried, and no second code has repeated a film.", "lab_check": "Against seven measured couplings of Zn, Ga and O in crystalline oxides and hydroxides, r²SCAN's median miss was 20%, which misses our bar of 15%, LAK's 20% and HSE06's 18%. r²SCAN's were 20 to 26% too small at three Ga, 43% at the one Zn, and up to 17% too large at three O. With semicore potentials, which we tried afterwards, its median miss was 18%. We found none at In or H, or in a film.", "series": "Quadrupole couplings: oxygen vacancies in amorphous In–Zn oxide (In:Zn = 1:3)", "cell": {"name": "cell 2, site 122", "atoms_with_no_defect": "In18 Zn54 O81", "side_Å": 12.27, "film's_density_g/cm³": 6.03}, "charge": "+2", "metals_about_the_vacant_site_in_the_perfect_film": "In2Zn2", "atoms_within_4_Å_of_the_defect_or_described_below,_by_their_numbers_in_this_cell,_xyz_in_Å": "the vacant site: 0.00 0.00 0.00; In 17: 0.50 -0.91 1.28; O 78: 0.84 -1.42 -0.78; O 95: -1.65 -0.79 1.69; Zn 66: 2.08 -0.39 -1.84; In 1: 0.06 2.72 0.69; O 144: -0.14 2.34 -1.58; O 99: 1.97 1.90 0.86; O 114: -1.96 2.04 0.62; O 103: -1.30 -0.37 -2.80; Zn 20: -0.12 -1.83 -2.59; Zn 25: -3.05 0.38 0.91; O 94: 1.01 0.11 3.05; Zn 62: -2.60 -1.13 -1.64; O 148: 2.67 -1.30 1.56; O 93: 0.06 -2.99 1.52; Zn 59: -0.25 1.26 -3.23; Zn 28: -2.14 2.39 -1.36; Zn 22: 0.45 -3.59 -0.32; Zn 64: -1.97 -2.77 1.31; Zn 24: 2.92 0.64 2.28; O 98: 3.63 0.43 -0.99; O 137: 1.55 0.61 -3.49; O 141: -2.88 -2.62 -0.42", "about_this_form": ["The film doesn't go back once this defect is undone, so its changes include a lasting rearrangement."], "nuclei": [{"nucleus": "¹⁷O of atom 99", "is": "the most changed O within 4 Å", "neighbours_(and_how_many_O_each_metal_has)": "In at 2.08 Å (5 O), Zn at 2.12 Å (5 O), Zn at 2.15 Å (4 O), In at 2.21 Å (5 O)", "from_the_defect_Å": 2.87, "in_the_perfect_film": "Zn at 2.04 Å (4 O), Zn at 2.04 Å (5 O), In at 2.11 Å (6 O), In at 2.21 Å (6 O)", "moved_from_there_Å": 0.12, "in_the_perfect_film_in_r²SCAN": {"C_Q_MHz": -2.8, "η": 0.9}, "C_Q_MHz": {"r²SCAN": -3.24, "LAK": -3.08, "HSE06": -3.41}, "η": {"r²SCAN": 0.84, "LAK": 0.8, "HSE06": 0.86}}, {"nucleus": "¹¹⁵In of atom 17", "is": "the most changed metal within 4 Å", "neighbours": "O at 2.11, 2.14, 2.15, 2.19 and 2.23 Å; nearest metal Zn at 3.05 Å", "from_the_defect_Å": 1.65, "in_the_perfect_film": "O at 2.07, 2.09, 2.12, 2.14 and 2.17 Å; nearest metal Zn at 3.05 Å", "moved_from_there_Å": 0.51, "in_the_perfect_film_in_r²SCAN": {"C_Q_MHz": -141, "η": 0.65}, "C_Q_MHz": {"r²SCAN": 240, "LAK": 236, "HSE06": 257}, "η": {"r²SCAN": 0.58, "LAK": 0.59, "HSE06": 0.58}}], "other_atoms_within_4_Å": {"columns": "the atom (and its neighbours), its distance from the defect in Å, C_Q in MHz in the perfect film in r²SCAN, the same here in r²SCAN, LAK and HSE06, and η here in r²SCAN", "rows": ["O 78 (InZn3) 1.82 1.59 4.15 3.91 -4.38 0.99", "O 95 (InZn3) 2.49 -2.01 -2.22 2.14 -2.37 0.97", "Zn 66 (4 O, was 3 O) 2.80 45.8 24.5 25.1 25.0 0.39", "In 1 (5 O, was 6 O) 2.81 -199 -153 -152 -162 0.54", "O 144 (In2Zn2, was In3Zn) 2.83 1.55 2.36 2.20 2.47 0.20", "O 114 (In2Zn2) 2.90 3.59 3.28 3.04 3.47 0.09", "O 103 (Zn4) 3.11 1.49 3.17 2.91 3.31 0.74", "Zn 20 (4 O) 3.17 18.4 28.4 28.8 28.7 0.54", "Zn 25 (4 O) 3.21 22.1 13.6 13.9 13.8 0.49", "O 94 (InZn3, was InZn4) 3.22 -1.90 -2.20 -2.09 -2.38 0.42", "Zn 62 (4 O) 3.28 -17.0 -24.4 -24.6 -25.7 0.62", "O 148 (InZn4, was InZn3) 3.36 3.00 2.19 2.17 2.20 0.76", "O 93 (In2Zn2) 3.36 -2.22 -2.40 -2.31 -2.52 0.59", "Zn 59 (4 O) 3.47 -12.5 9.0 9.2 9.2 0.86", "Zn 28 (4 O, was 5 O) 3.48 26.9 -14.7 -15.1 -15.4 0.53", "Zn 22 (4 O) 3.63 -27.3 37.2 37.8 37.8 0.80", "Zn 64 (4 O) 3.64 -22.5 21.5 22.0 21.8 0.76", "Zn 24 (5 O) 3.76 15.5 17.4 17.8 17.6 0.89", "O 98 (InZn3) 3.79 1.71 -1.67 -1.56 -1.79 0.52", "O 137 (Zn4) 3.86 3.01 -1.42 -1.37 -1.49 0.28", "O 141 (InZn3) 3.91 -1.58 -1.60 -1.55 -1.62 0.83"]}, "run_times": ["r²SCAN ground state, with core levels and field gradients, in VASP, 2 runs (152 to 153 atoms): 330 to 638 s each on 16 vCPUs (AMD EPYC, Intel Xeon).", "LAK ground state, with core levels and field gradients, in VASP (152 atoms): 594 s on 16 vCPUs (AMD EPYC).", "HSE06 ground state, with core levels and field gradients, in VASP (152 atoms): 2,900 s on 16 vCPUs (AMD EPYC)."]}